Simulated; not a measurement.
{"formula": "Ca2AlMoO6", "space_group": "P2_1/c", "property": "magnetic ordering temperature, exchange couplings and magnons", "method": {"name": "r²SCAN+U (U = 2.7 eV on Mo) fit to collinear orders' energies, with a classical Monte Carlo", "program": "The DFT code and UppASD 6.0.2", "known_error": "On oxides and fluorides with a U it was mostly too low, and came within a quarter of the measured ordering temperature for 7 of 9 in our first test but only 1 of 11 in a second, where it gave 0.1 to 2 times the measured one, and it was far too high for a ferromagnetic iodide."}, "notes": ["The couplings are from the energies of collinear orders, with the relaxed crystal held. 21 runs were made, in cells of up to 40 atoms. The k-meshes have 24 to 48 points.", "The Curie–Weiss temperature is much rougher than an ordering temperature, and can have the wrong sign where couplings compete.", "A coupling's neighbours are the number of such pairs that an atom of its first site has, on average.", "With the same couplings, quantum spins S would have mean-field and Curie–Weiss temperatures (S + 1)/S times as large as these classical ones.", "With a U the couplings and magnons may still be too strong. Classical spins order too low, which can hide that in the temperature.", "The remaining notes are on the crystal's structure and ground state.", "The gap in r²SCAN+U may be too narrow, but a U on Mo or W can also open a gap in a crystal that is really a metal.", "r²SCAN+U can choose the wrong magnetic order, or give one to a crystal that really has none.", "A U can give moments to a compound with one d electron that really has none, as it does the metal SrVO₃, and VO₂, whose ions really pair."], "structure": {"cell": {"a": 5.328, "b": 5.372, "c": 9.264, "beta": 124.63}, "sites": [["Ca", "4e", 0.2402, 0.0378, 0.7467], ["Al", "2a", 0, 0, 0], ["Mo", "2d", 0.5, 0, 0.5], ["O", "4e", 0.1635, 0.2191, 0.4603], ["O", "4e", 0.2566, 0.7148, 0.4651], ["O", "4e", 0.3144, 0.0164, 0.2427]], "relaxed_in": "r²SCAN+U (U = 2.7 eV on Mo)", "starting_structure": "a calculated one from the Alexandria database"}, "values": {"curie_temperature_K": 31, "mean_field_temperature_K": 40, "curie_weiss_temperature_K": 40, "model_keeps_the_order": true, "magnon_bandwidth_meV": 38, "spin_wave_stiffness_meV_Å2": 94, "exchange_stiffness_pJ_per_m": 0.34, "mean_spins_with_what_they_induce_μB": {"Mo": 1.0}, "chief_couplings": [{"pair": "Mo–Mo", "distance_Å": 5.33, "neighbours": 2, "J_meV": 0.35}, {"pair": "Mo–Mo", "distance_Å": 5.35, "neighbours": 4, "J_meV": 0.95}, {"pair": "Mo–Mo", "distance_Å": 5.39, "neighbours": 4, "J_meV": 1.45}]}, "ground_state": {"method": "r²SCAN+U", "program": "dft", "energy_above_hull_meV_per_atom": 8, "magnetic_order": "ferromagnetic"}, "notes_on_the_results": {"notes": ["They are fitted to E = −Σ J e·e over pairs of unit vectors, so a positive J favours parallel spins. There are 7 couplings, out to 9.3 Å, which take in those of longer bonds. Of the couplings, 4 are too small to tell from none, and taken as none. The fit has no separate term for one bond within that reach. The fit misses the energies by 0.08 meV per spin, where those energies span 9.7 meV per spin.", "All of one atom's couplings add up to: Mo +10.3 meV.", "In the model this order is stable against every small turn, so no spiral, canting or other order lies lower.", "The magnons are from linear spin-wave theory without anisotropy. Their stiffness is the geometric mean of three principal values that run from 69 to 150 meV Å²."]}, "run_times": {"this_property": ["r²SCAN+U single point, 20 runs (spin-polarised): from 9 s (20 atoms, 48 k-points) to 42 s (40 atoms, 24 k-points) on 16 vCPUs, summing to 6.2 min.", "r²SCAN+U single point (20 atoms, 48 k-points, spin-polarised): 18 s on 4 vCPUs (AMD EPYC).", "UppASD, classical Heisenberg Monte Carlo temperature scan with the model's ground state and spin waves (2 spins and 10 couplings per cell, supercells of some thousands of spins): 31 s on 16 vCPUs (AMD EPYC).", "Together these used 1.8 vCPU-hours."]}}